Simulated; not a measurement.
{"material": "amorphous Al₆₄Na₂₆Si₁₀ oxide", "nominal_atomic_percent": {"Al": 27.95, "Na": 11.35, "O": 56.33, "Si": 4.37}, "how_its_cells_were_made": "The learned potential PET-MAD-S 1.6 cooled 6 melts of about 99 atoms (starting temperature 3300 to 3900 K) at 73 to 86 K/ps, with its pressure corrected to DFT's, to 45% of their starting temperature, and then to 300 K in a few ps. VASP, in r²SCAN+rVV10 without spin, then relaxed each glass's atoms and volume at 0 K. Springs kept the hot anions from pairing. So fast a quench leaves more disorder than a real glass has, and the composition may really crystallise or unmix.", "cell": "Number 3 of 6. One cell's values scatter about the glass's.", "atoms_in_the_cell": {"Al": 28, "Na": 12, "O": 56, "Si": 4}, "structure": {"method": "A learned potential's quench, last relaxed in r²SCAN+rVV10 by our DFT code.", "cubic_cell_side_angstrom": 10.761, "positions_angstrom": {"Al": [[10.02, 10.04, 5.51], [10.27, 4.18, 5.2], [1.52, 9.1, 4.38], [1.87, 8.64, 7.04], [8.91, 3.51, 0.86], [10.68, 9.78, 0.08], [10.29, 5.22, 10.08], [8.15, 6.42, 5.15], [5.12, 10.14, 10.59], [0.63, 0.28, 8.17], [10.62, 0.55, 2.57], [5.13, 6.98, 0.02], [3.87, 1.87, 1.21], [0.94, 2.15, 0.02], [6.01, 0.16, 8.03], [4.47, 8.02, 5.27], [5.26, 5.2, 5.25], [6.51, 2.41, 6.04], [2.42, 6.02, 8.9], [8.55, 4.19, 7.55], [1.28, 6.93, 0.91], [7.9, 10.26, 1.72], [0.6, 1.83, 5.34], [6.54, 1.81, 10.73], [3.98, 6.23, 2.76], [5.76, 8.09, 2.31], [0.94, 3.48, 8.04], [8.43, 2.28, 3.58]], "Na": [[6.03, 0.1, 4.28], [8.32, 8.89, 9.57], [2.46, 5.26, 5.81], [2.89, 9.39, 1.46], [5.21, 3.66, 8.41], [6.23, 4.1, 2.73], [3.57, 0.28, 6.72], [8.63, 1.23, 8.67], [5.54, 7.42, 7.96], [3.57, 4.48, 0.17], [10.18, 7.07, 7.29], [1.36, 4.06, 2.32]], "O": [[10.65, 0.65, 6.53], [7.36, 5.08, 8.47], [3.77, 1.77, 2.98], [1.22, 7.62, 3.53], [1.8, 7.04, 7.65], [8.33, 9.95, 5.31], [2.32, 1.36, 5.31], [2.92, 8.82, 5.61], [4.08, 4.97, 3.91], [9.82, 2.56, 4.65], [5.48, 3.8, 6.23], [4.46, 7.83, 3.5], [0.04, 10.19, 3.94], [9.34, 6.72, 9.34], [0.41, 0.63, 0.87], [0.5, 5.17, 4.19], [7.97, 2.67, 7.04], [5.1, 9.71, 8.91], [5.84, 8.99, 5.79], [6.92, 2.18, 4.35], [10.26, 10.24, 9.2], [1.12, 8.59, 0.47], [5.32, 2.81, 0.78], [8.51, 3.62, 2.51], [4.02, 6.32, 9.62], [4.97, 8.6, 0.74], [8.55, 5.06, 0.09], [9.18, 9.48, 0.89], [6.74, 7.06, 10.04], [2.54, 10.25, 3.43], [9.08, 5.11, 6.08], [7.96, 7.59, 6.47], [8.19, 2.28, 10.69], [10.72, 6.18, 1.81], [8.85, 0.81, 2.62], [5.66, 0.93, 6.5], [0.41, 8.79, 5.99], [2.39, 4.36, 8.35], [9.37, 6.99, 4.05], [4.49, 6.52, 6.14], [6.08, 1.53, 9.09], [0.73, 3.39, 6.28], [6.91, 9.25, 2.74], [7.46, 9.9, 7.74], [3.86, 0.33, 0.46], [6.71, 5.8, 4.49], [2.02, 10.08, 7.95], [0.9, 1.91, 8.95], [5.47, 6.35, 1.67], [10.14, 4.27, 8.49], [6.64, 0.1, 0.57], [1.15, 5.95, 10.17], [10.63, 3.58, 0.33], [1.04, 1.74, 3.28], [2.76, 6.24, 1.56], [2.42, 2.72, 0.68]], "Si": [[7.91, 6.02, 9.67], [7.39, 9.11, 6.31], [2.54, 1.08, 3.71], [10.76, 6.55, 3.39]]}}, "density": {"method": "The volume that VASP's r²SCAN+rVV10 gave after the learned potential's quench.", "known_error": "It was 4% from the measured density (root mean square) in 45 oxide glasses and dense films.", "g_per_cm3": 2.72}, "thermal_conductivity": {"method": "Calculated by the harmonic theory of Allen and Feldman, in r²SCAN+rVV10 without spin, by our plane-wave PAW DFT code. That relaxed the cell's atoms again at its volume, to 0.003 eV/Å, and found its force constants by perturbation theory, at 500 eV and Γ. They were interpolated to 4×4×4 wavevectors, with the long-ranged forces of the Born charges. A mode's diffusivity sums its couplings to the others by the heat flux, and we gave that sum's delta function a Gaussian's standard deviation of 1.3 meV, which is four spacings of the lower half of the modes. The modes have Bose–Einstein statistics, and the structure is frozen at every temperature. Anharmonicity, the long free paths of sound waves, any electrons' heat and a film's interfaces are left out.", "known_error": "It usually reads low, and it failed its check on films. For about 55 bulk oxide glasses at room temperature, it gave a median 0.8 of the measured value, and 0.65 to 1.1 for eight in ten. About a quarter of those were measured as diffusivities, which we multiplied by our own heat capacities. For 19 oxide and nitride films the median was 0.8 too, but that range was 0.5 to 1.6, and it predicted the changes between one laboratory's films no better than assuming none. In–Zn and In–Ga–Zn oxides read 0.45 to 0.75, and no oxide of Hf or Zr could be checked. Other temperatures are nearly unchecked, and the cold values can be much lower still, as Si₃N₄'s was at 100 K.", "at_300_k_w_per_m_k": 1.06, "along_x_y_and_z_at_300_k_w_per_m_k": [1.05, 1.01, 1.12], "by_temperature_w_per_m_k": {"100 K": 0.49, "150 K": 0.713, "200 K": 0.869, "250 K": 0.98, "300 K": 1.06, "400 K": 1.17, "500 K": 1.23, "600 K": 1.27}}, "dielectric_response": {"method": "Perturbation theory in r²SCAN+rVV10 by our DFT code, on a shifted 2×2×2 mesh, with the ions' part from the harmonic modes at Γ. One soft mode can dominate that part in a cell.", "known_error": "These weren't themselves checked against measurements. In 356 oxide cells both constants were a median 2% above those of a method in VASP, whose static constant erred by about 25% against measured oxides. That one was 1.6 to 1.8 times too high for five of nine films with much La or Zr, and only 0.4 to 0.6 of the four highest measured constants, those of Nb₂O₅, SrTa₂O₆, LaLuO₃ and a bismuth borate.", "electronic_dielectric_constant": 2.5, "static_dielectric_constant": 7.39, "mean_born_charges_e": {"Al": 2.54, "Na": 1.08, "O": -1.71, "Si": 2.93}}, "run_times": ["r²SCAN+rVV10 relaxation, perturbation theory with a field and Allen–Feldman sums in our DFT code (100 atoms): 437 s on 16 vCPUs (AMD EPYC)."]}